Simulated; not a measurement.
{"formula": "ZnCo2O4", "space_group": "Fd-3m", "property": "the optical frequencies, with the atoms that move in each", "method": {"name": "lattice dynamics at Γ, starting from the crystal as relaxed in r²SCAN0", "program": "our DFT code", "run_in": "r²SCAN0", "as_run": ["Our DFT code calculated the vibrations at Γ by perturbation theory in r²SCAN0, for the relaxed crystal. The force constants come from a coarser k-mesh than usual, and are corrected by the change that r²SCAN shows between the two."], "in_general": "The harmonic frequencies at the zone centre of the primitive cell are calculated in the ground state's own method and magnetic order, for a metal or an insulator. They leave out the longitudinal shift, anharmonicity and the rest of the zone, so they can't show that a crystal is stable. Against 15 or more crystals' measurements, r²SCAN's and HSE06's highest frequency was typically 2 or 3% off, more if soft. Our DFT code gives the force constants, or VASP the forces on displaced atoms, from which our own scripts take them. The scripts impose the crystal's symmetry and the acoustic sum rule, and find the modes."}, "notes": ["Our DFT code calculated the vibrations at Γ by perturbation theory in r²SCAN0, for the relaxed crystal. The force constants come from a coarser k-mesh than usual, and are corrected by the change that r²SCAN shows between the two."], "structure": {"origin_choice": 2, "cell": {"a": 8.009}, "sites": [["Zn", "8a", 0.125, 0.125, 0.125], ["Co", "16d", 0.5, 0.5, 0.5], ["O", "32e", 0.2643, 0.2643, 0.2643]], "relaxed_in": "r²SCAN0", "starting_structure": "a calculated one from the Materials Project"}, "values": {"lowest_optical_vibration_at_Γ_in_cm⁻¹": 197, "highest_vibration_at_Γ_without_the_longitudinal_shift_in_cm⁻¹": 779}, "notes_on_the_results": {"notes": ["Optical vibrations at Γ in cm⁻¹, each with the element that has the largest share of its kinetic energy: 197 (×3, 95% Zn), 214 (×3, 64% Zn), 261 (×3, 76% Co), 392 (×2, 99% Co), 416 (×3, 82% Co), 503 (×3, 100% O), 509 (100% Co), 540 (×2, 100% O), 560 (×3, 76% O), 562 (×2, 99% O), 574 (×3, 96% O), 596 (×3, 72% O), 683 (×3, 98% O), 712 (×3, 82% O), 744 (100% O), 779 (100% O). In a polar crystal these are the transverse frequencies.", "Each element's frequency in cm⁻¹, if one of its atoms moved in every primitive cell, all in step, with the other atoms held, as a root mean square over sites and directions: Zn 230, Co 404 and O 588. The root mean square of all the frequencies at Γ, with the three acoustic ones as zero, is 502 cm⁻¹."]}, "run_times": {"this_calculation": ["Our DFT code, r²SCAN0 DFPT Γ-point phonons with their ground state (14 atoms, 4×4×4 k-mesh): 4.2 min on 16 vCPUs (AMD EPYC).", "Our DFT code, r²SCAN DFPT Γ-point phonons with their ground state (14 atoms, 4×4×4 k-mesh): 26 s on 4 vCPUs (AMD EPYC).", "Our DFT code, r²SCAN DFPT Γ-point phonons with their ground state (14 atoms, 5×5×5 k-mesh): 21 s on 16 vCPUs (Intel Xeon).", "Together these used 75 vCPU-minutes."]}}